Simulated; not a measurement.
{"material": "amorphous Ti₇₁Ta₁₆Zr₁₃ oxide", "nominal_atomic_percent": {"O": 67.53, "Ta": 5.19, "Ti": 23.05, "Zr": 4.22}, "how_its_cells_were_made": "The learned potential PET-MAD-S 1.6 cooled 6 melts of about 101 atoms (starting temperature 3000 to 3400 K) at 65 to 75 K/ps, with its pressure corrected to DFT's, to 45% of their starting temperature, and then to 300 K in a few ps. VASP, in r²SCAN+rVV10 without spin, then relaxed each glass's atoms and volume at 0 K. Springs kept the hot anions from pairing. So fast a quench leaves more disorder than a real glass has, and the composition may really crystallise or unmix.", "cells": 6, "density": {"method": "The volume that VASP's r²SCAN+rVV10 gave after the learned potential's quench.", "known_error": "It was 4% from the measured density (root mean square) in 45 oxide glasses and dense films.", "g_per_cm3": 4.89}, "thermal_conductivity": {"method": "Calculated by the harmonic theory of Allen and Feldman, in r²SCAN+rVV10 without spin, by our plane-wave PAW DFT code. That relaxed each cell's atoms again at its volume, to 0.003 eV/Å, and found its force constants by perturbation theory, at 500 eV and Γ. They were interpolated to 4×4×4 wavevectors, with the long-ranged forces of the Born charges. A mode's diffusivity sums its couplings to the others by the heat flux, and we gave that sum's delta function a Gaussian's standard deviation of 1.2 to 1.3 meV, which is four spacings of the lower half of the modes. The modes have Bose–Einstein statistics, and the structure is frozen at every temperature. Anharmonicity, the long free paths of sound waves, any electrons' heat and a film's interfaces are left out.", "known_error": "It usually reads low, and it failed its check on films. For about 55 bulk oxide glasses at room temperature, it gave a median 0.8 of the measured value, and 0.65 to 1.1 for eight in ten. About a quarter of those were measured as diffusivities, which we multiplied by our own heat capacities. For 19 oxide and nitride films the median was 0.8 too, but that range was 0.5 to 1.6, and it predicted the changes between one laboratory's films no better than assuming none. In–Zn and In–Ga–Zn oxides read 0.45 to 0.75, and no oxide of Hf or Zr could be checked. Other temperatures are nearly unchecked, and the cold values can be much lower still, as Si₃N₄'s was at 100 K.", "numerical_tests": "In tests on three to fourteen oxide cells each, other k-points, a higher cutoff or HSE06 moved the value at 300 K by under 2%. Twice the atoms moved Al₂O₃'s by 2%, and SiO₂'s by −1 ± 8%. VASP's force constants, with our own sum, agreed within 3% in two cells.", "at_300_k_w_per_m_k": 1.01, "its_standard_error_over_the_cells": 0.01, "by_cell_at_300_k_w_per_m_k": {"1": 0.985, "2": 0.966, "3": 1.03, "4": 1.01, "5": 1.0, "6": 1.06}, "thermal_diffusivity_at_300_k_mm2_per_s": 0.398, "by_temperature_w_per_m_k": {"100 K": 0.452, "150 K": 0.661, "200 K": 0.815, "250 K": 0.928, "300 K": 1.01, "400 K": 1.11, "500 K": 1.17, "600 K": 1.21}}, "minimum_thermal_conductivity": {"method": "Cahill and Pohl's formula, for comparison, with the speeds of sound from Voigt's averages of VASP's r²SCAN+rVV10 elastic constants. For those a learned potential proposed how the ions follow a strain.", "known_error": "For about 75 oxides and nitrides, the value at 300 K was a median 1.0 times the measured one, and 0.7 to 1.6 for eight in ten. Such cells' Young's moduli average about a fifth under the measured ones, so the speeds are probably a tenth low.", "longitudinal_and_transverse_speeds_km_per_s": [5.79, 2.99], "at_300_k_w_per_m_k": 1.1, "at_high_temperature_w_per_m_k": 1.3}, "thermodynamics": {"method": "Our harmonic sums over the same r²SCAN+rVV10 modes of our DFT code, at constant volume.", "known_error": "They weren't checked against measurements. They leave out anharmonicity, expansion, the glass transition and the configurational entropy.", "heat_capacity_j_per_g_k": {"100 K": 0.192, "150 K": 0.307, "200 K": 0.398, "250 K": 0.467, "300 K": 0.518, "400 K": 0.585, "500 K": 0.623, "600 K": 0.647}, "vibrational_entropy_at_300_k_j_per_k_and_mole_of_atoms": 17.8, "zero_point_energy_mev_per_atom": 73.7}, "vibrations": {"method": "Our sums over the same harmonic r²SCAN+rVV10 modes and Allen–Feldman diffusivities of our DFT code, with the cells pooled. A participation ratio is 1 where all atoms share a mode's energy equally.", "known_error": "They weren't checked against measurements. In four cells of various glasses, VASP's wavenumbers agreed within about 5 cm⁻¹ (root mean square). So small a cell describes the lowest band poorly, and overstates a localised mode's participation ratio.", "columns": ["per cent of the modes", "their mean diffusivity in mm²/s", "per cent of the conductivity at 300 K", "their mean participation ratio at Γ", "per cent of the infrared intensity at Γ, by the Born charges of every cell"], "by_wavenumber_per_cm": {"0 to 100": [6.2, 0.688, 14.6, 0.24, 0.5], "100 to 200": [15.8, 0.463, 24.1, 0.39, 4.2], "200 to 300": [17.4, 0.404, 21.4, 0.45, 12.9], "300 to 400": [15.5, 0.354, 15.1, 0.44, 21.2], "400 to 500": [14.6, 0.311, 10.8, 0.41, 21.4], "500 to 600": [11.4, 0.291, 6.6, 0.35, 19.1], "600 to 700": [7.9, 0.279, 3.6, 0.29, 11.3], "700 to 800": [4.7, 0.343, 2.1, 0.29, 4.4], "800 to 900": [4.6, 0.299, 1.4, 0.21, 3.5], "900 to 1000": [1.7, 0.216, 0.3, 0.09, 1.3], "1000 to 1100": [0.1, 0.122, 0.0, 0.02, 0.1]}}, "dielectric_response": {"method": "Perturbation theory in r²SCAN+rVV10 by our DFT code, on a shifted 2×2×2 mesh, with the ions' part from the harmonic modes at Γ. One soft mode can dominate that part in a cell, so these are medians over every cell.", "known_error": "These weren't themselves checked against measurements. In 356 oxide cells both constants were a median 2% above those of a method in VASP, whose static constant erred by about 25% against measured oxides. That one was 1.6 to 1.8 times too high for five of nine films with much La or Zr, and only 0.4 to 0.6 of the four highest measured constants, those of Nb₂O₅, SrTa₂O₆, LaLuO₃ and a bismuth borate.", "electronic_dielectric_constant": 5.18, "static_dielectric_constant": 24.6, "mean_born_charges_e": {"O": -2.62, "Ta": 6.31, "Ti": 5.25, "Zr": 5.55}}, "run_times": ["r²SCAN+rVV10 relaxation, perturbation theory with a field and Allen–Feldman sums in our DFT code, 6 runs (98 to 102 atoms): 330 to 667 s each on 16 vCPUs (AMD EPYC)."]}